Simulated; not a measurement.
{"material": "amorphous Hf₆₇Si₂₇Ti₆ oxide", "nominal_atomic_percent": {"Hf": 22.33, "O": 66.67, "Si": 9.0, "Ti": 2.0}, "how_its_cells_were_made": "The learned potential PET-MAD-S 1.6 cooled 6 melts of about 100 atoms (starting temperature 4300 to 4500 K) at 94 to 99 K/ps, with its pressure corrected to DFT's, to 45% of their starting temperature, and then to 300 K in a few ps. VASP, in r²SCAN+rVV10 without spin, then relaxed each glass's atoms and volume at 0 K. Springs kept the hot anions from pairing. So fast a quench leaves more disorder than a real glass has, and the composition may really crystallise or unmix.", "cell": "Number 2 of 6. One cell's values scatter about the glass's.", "atoms_in_the_cell": {"Hf": 22, "O": 66, "Si": 9, "Ti": 2}, "structure": {"method": "A learned potential's quench, last relaxed in r²SCAN+rVV10 by our DFT code.", "cubic_cell_side_angstrom": 10.757, "positions_angstrom": {"Hf": [[6.03, 10.44, 1.77], [7.93, 1.49, 7.07], [0.01, 7.88, 5.29], [4.36, 7.65, 1.98], [5.53, 6.35, 7.7], [7.06, 8.84, 4.56], [8.38, 6.61, 1.65], [4.12, 4.48, 3.03], [7.31, 2.83, 3.58], [3.71, 2.15, 0.39], [8.51, 4.58, 9.02], [0.82, 3.06, 10.32], [9.62, 10.04, 2.39], [8.02, 2.15, 0.39], [8.52, 8.26, 7.55], [6.03, 5.01, 0.44], [9.88, 4.27, 5.77], [1.93, 3.02, 5.2], [4.78, 10.36, 6.59], [2.05, 8.85, 7.48], [3.16, 5.9, 10.03], [6.66, 5.71, 4.41]], "O": [[5.51, 9.0, 3.15], [3.12, 2.51, 6.67], [7.93, 0.91, 9.3], [9.4, 0.24, 6.75], [6.99, 3.5, 10.16], [4.89, 6.29, 3.55], [4.03, 5.7, 1.27], [6.7, 9.85, 6.28], [9.17, 8.38, 1.51], [1.13, 9.53, 1.27], [1.27, 2.04, 8.61], [2.64, 7.54, 0.48], [9.82, 5.56, 2.46], [6.93, 5.02, 7.78], [2.1, 0.02, 3.39], [4.38, 7.49, 9.21], [8.99, 3.0, 2.23], [2.83, 0.08, 7.4], [2.83, 8.25, 3.07], [7.54, 1.75, 5.17], [0.01, 4.85, 9.22], [8.94, 3.23, 7.32], [2.71, 4.91, 4.47], [8.19, 4.35, 4.7], [1.8, 9.35, 9.4], [6.49, 7.08, 5.88], [0.85, 9.81, 5.93], [1.88, 7.2, 5.78], [0.29, 8.74, 3.45], [1.98, 6.72, 8.51], [3.89, 5.65, 6.71], [0.19, 7.51, 10.44], [3.94, 8.64, 6.74], [10.06, 0.29, 4.09], [4.36, 0.39, 4.77], [5.65, 1.2, 10.66], [6.12, 7.15, 0.7], [9.07, 6.43, 8.2], [7.13, 9.7, 0.11], [0.55, 1.76, 5.82], [6.95, 1.53, 2.08], [1.89, 1.62, 0.53], [4.28, 0.78, 2.09], [9.52, 2.99, 10.22], [3.85, 1.67, 9.1], [4.68, 9.27, 0.69], [8.89, 8.61, 5.52], [9.93, 6.14, 5.53], [9.11, 9.32, 9.1], [5.61, 3.81, 4.18], [10.75, 8.03, 7.42], [2.69, 3.94, 10.3], [4.85, 3.43, 1.42], [7.75, 10.06, 3.07], [0.7, 3.8, 1.47], [5.21, 10.09, 8.8], [8.05, 5.69, 10.65], [3.09, 2.47, 3.6], [6.79, 7.86, 8.54], [5.91, 1.41, 7.64], [1.27, 4.62, 6.38], [4.94, 5.2, 9.48], [0.07, 3.67, 4.06], [7.63, 7.18, 3.5], [9.24, 0.3, 0.6], [6.97, 4.95, 2.3]], "Si": [[2.49, 5.71, 5.93], [8.43, 10.32, 10.11], [10.59, 0.32, 5.62], [3.49, 0.86, 3.5], [5.37, 0.91, 9.09], [1.44, 8.53, 10.74], [2.62, 1.62, 7.93], [1.7, 9.31, 2.82], [10.29, 4.02, 2.52]], "Ti": [[5.64, 8.5, 9.97], [0.13, 6.62, 8.85]]}}, "density": {"method": "The volume that VASP's r²SCAN+rVV10 gave after the learned potential's quench.", "known_error": "It was 4% from the measured density (root mean square) in 45 oxide glasses and dense films.", "g_per_cm3": 7.11}, "thermal_conductivity": {"method": "Calculated by the harmonic theory of Allen and Feldman, in r²SCAN+rVV10 without spin, by our plane-wave PAW DFT code. That relaxed the cell's atoms again at its volume, to 0.003 eV/Å, and found its force constants by perturbation theory, at 500 eV and Γ. They were interpolated to 4×4×4 wavevectors, with the long-ranged forces of the Born charges. A mode's diffusivity sums its couplings to the others by the heat flux, and we gave that sum's delta function a Gaussian's standard deviation of 1.2 meV, which is four spacings of the lower half of the modes. The modes have Bose–Einstein statistics, and the structure is frozen at every temperature. Anharmonicity, the long free paths of sound waves, any electrons' heat and a film's interfaces are left out.", "known_error": "It usually reads low, and it failed its check on films. For about 55 bulk oxide glasses at room temperature, it gave a median 0.8 of the measured value, and 0.65 to 1.1 for eight in ten. About a quarter of those were measured as diffusivities, which we multiplied by our own heat capacities. For 19 oxide and nitride films the median was 0.8 too, but that range was 0.5 to 1.6, and it predicted the changes between one laboratory's films no better than assuming none. In–Zn and In–Ga–Zn oxides read 0.45 to 0.75, and no oxide of Hf or Zr could be checked. Other temperatures are nearly unchecked, and the cold values can be much lower still, as Si₃N₄'s was at 100 K.", "at_300_k_w_per_m_k": 0.683, "along_x_y_and_z_at_300_k_w_per_m_k": [0.68, 0.654, 0.715], "by_temperature_w_per_m_k": {"100 K": 0.339, "150 K": 0.464, "200 K": 0.559, "250 K": 0.63, "300 K": 0.683, "400 K": 0.753, "500 K": 0.793, "600 K": 0.819}}, "dielectric_response": {"method": "Perturbation theory in r²SCAN+rVV10 by our DFT code, on a shifted 2×2×2 mesh, with the ions' part from the harmonic modes at Γ. One soft mode can dominate that part in a cell.", "known_error": "These weren't themselves checked against measurements. In 356 oxide cells both constants were a median 2% above those of a method in VASP, whose static constant erred by about 25% against measured oxides. That one was 1.6 to 1.8 times too high for five of nine films with much La or Zr, and only 0.4 to 0.6 of the four highest measured constants, those of Nb₂O₅, SrTa₂O₆, LaLuO₃ and a bismuth borate.", "electronic_dielectric_constant": 3.77, "static_dielectric_constant": 13.9, "mean_born_charges_e": {"Hf": 4.85, "O": -2.25, "Si": 3.64, "Ti": 4.43}}, "run_times": ["r²SCAN+rVV10 relaxation, perturbation theory with a field and Allen–Feldman sums in our DFT code (99 atoms): 868 s on 16 vCPUs (AMD EPYC)."]}